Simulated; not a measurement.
{"formula": "In7Se10", "space_group": "R32", "property": "band gap under pressure", "method": {"name": "r²SCAN+rVV10, from cells of slightly less and more volume with the shape and atoms relaxed, at 0 K", "program": "dft", "known_error": "In our tests of r²SCAN on nine mostly stiff crystals without moments, the gap's dE/d ln V was on average 1.0 eV from the measured one and its dE/dP 7 meV per GPa, though a soft crystal's error per GPa can be many times that."}, "notes": ["The remaining notes are on the crystal's structure and ground state.", "The gap in r²SCAN+rVV10 is typically 20 to 30% too narrow, by our tests."], "caution": "Some of these results are doubtful; see the notes after them.", "values": {"gap_slope_with_pressure_meV_per_GPa": -2.4, "gap_slope_with_log_volume_eV": 0.05, "least_direct_gap_slope_with_log_volume_eV": 0.11, "hydrostatic_bulk_modulus_GPa": 21.4}, "structure": {"cell": {"a": 13.913, "c": 17.938}, "sites": [["In", "6c", 0, 0, 0.0766], ["In", "18f", -0.0008, 0.5753, 0.7485], ["In", "18f", 0.0881, 0.8915, 0.2708], ["Se", "6c", 0, 0, 0.3336], ["Se", "9d", 0.3984, 0, 0], ["Se", "9e", 0.8357, 0, 0.5], ["Se", "18f", 0.031, 0.5689, 0.3966], ["Se", "18f", 0.0448, 0.1936, 0.132]], "relaxed_in": "r²SCAN+rVV10", "starting_structure": "a guess, made by putting other elements into another crystal's structure, and relaxing or resizing it with learned potentials"}, "ground_state": {"method": "r²SCAN+rVV10", "program": "dft", "energy_above_hull_meV_per_atom": 10, "band_gap_eV": 1.48, "magnetic_order": "none"}, "notes_on_the_results": {"notes": ["With 2% less and more volume (steps of 0.02 in ln V), and the shape and atoms relaxed, the pressure changes by +0.46 and −0.39 GPa, which is a bulk modulus of 21.4 GPa. Each 1% of volume changes a by 0.41% and c by 0.19%.", "The r²SCAN+rVV10 gap changes by −1 meV when squeezed and by +1 meV when stretched, so dE/d ln V is 0.05 eV and dE/dP is −2.4 meV per GPa.", "The least direct gap changes by −3 meV when squeezed and by +2 meV when stretched, so its dE/d ln V is 0.11 eV and its dE/dP is −5.2 meV per GPa.", "A slope of under 1 eV in the volume is within the method's error, so even its sign is unsure."]}, "run_times": {"this_property": ["r²SCAN+rVV10 relaxation in a fixed cell, 5 runs (34 atoms, 54 k-points): from 36 s (1 step) to 1.8 min (5 steps) on 16 vCPUs (AMD EPYC), summing to 7.2 min.", "r²SCAN+rVV10 single point with band energies, 3 runs (34 atoms, 3×3×3 k-mesh, bands at 23 k-points): 47 to 52 s each on 16 vCPUs (AMD EPYC), summing to 2.5 min.", "Together these used 2.6 vCPU-hours."]}}